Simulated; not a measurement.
{"fragment": "SiCl3CH3", "formula": "SiCH3Cl3", "face": "Cu(111)", "about": "Part of a network of reactions for the thermal atomic layer deposition of Cu on itself. The slab was cut from the crystal at rev-vdW-DF2's lattice (a = 3.608 Å), and is 6.2 Å thick, with its lowest 50% of atoms held. In rev-vdW-DF2's tests of this slab with Cl, CO and an adatom, a finer k-mesh than the energies' moved an energy of adsorption by up to 0.02 eV (1.4%), a wider cell (where the site was the same) by 0.03 eV (2.2%), and more held layers by 0.04 eV (3.0%), where the percentages are of those energies' mean size.", "method": "Plane-wave PAW DFT. rev-vdW-DF2 made the structures and vibrations, from starts that learned potentials proposed, and r²SCAN+rVV10, optB88-vdW and RPBE are single points on those structures. optB88-vdW is close kin to rev-vdW-DF2, so their agreement shows little, and RPBE has no dispersion, so it binds large fragments too weakly. A star marks what is adsorbed. Each fragment is alone in its cell on a clean face, where a film that grows is crowded and rough. Energies are electronic, with no zero-point energy unless they say so. The slab is Cu64, with its lowest 32 atoms held, in a cell of 0.90 nm² by 25 Å, with a dipole correction. Its k-mesh is 2×2 shifted for structures and 4×4 shifted for energies, which are extrapolated from a Gaussian smearing of 0.2 eV. Each energy had a search for lower electronic states. rev-vdW-DF2's also tested for a magnet, and the other methods have spin only where it found one. Free molecules and solids were relaxed in rev-vdW-DF2 too, in cells and meshes of their own, and each method has one cutoff for them and the slab. Atoms count as bonded within 1.22 times the sum of their covalent radii plus 0.1 Å, and hollows of different stacking aren't told apart. Wavenumbers are with the slab held still, so by the reduced mass the stretch of a bond to one of its atoms is too low, by up to about half where that atom is much the lighter.", "search": "The learned potential PET-MAD relaxed 112 starts, which were made by bringing the free molecule down onto the face, so a form that lies behind a barrier isn't among them. It then tried 96 changes to the lowest. Another learned potential relaxed 144 more starts. DFT relaxed 5 of the proposed structures.", "known_errors": ["Against 9 binding energies of H, O and small molecules on Ru, Rh and Ir, derived from measurements, the mean absolute error was 0.33 eV (29% of the mean size) in rev-vdW-DF2, 0.49 (43%) in r²SCAN+rVV10, 0.33 (29%) in optB88-vdW and 0.29 (25%) in RPBE. In rev-vdW-DF2, all of them were too strong. RPBE's error is mostly that of NH₃ and two alkanes, which it binds too weakly or not at all. In rev-vdW-DF2, 7 differences between them of over 0.2 eV (0.61 on average) were 25% off, and 100% had the right sign. So rev-vdW-DF2 missed our pass mark (0.2 eV and 25%, with differences under 50% off and 85% right in sign). Trends between faces are barely tested. No measured case had a halogen, a precursor or a large ligand, or was on Mo or a compound.", "A random 75 early fragments were searched again, about three times as hard and from another seed. In rev-vdW-DF2 that found a state over 0.1 eV lower (3% of a mean formation energy) in 6 of them, by at most 0.8 eV. The larger ones among them had had about 50 to 65 starts on PET-MAD, where later ones have 112."], "adsorption_energy_eV": {"reaction": "SiCl3CH3(g) → SiCl3CH3*", "rev-vdW-DF2": -0.41, "r²SCAN+rVV10": -0.54, "optB88-vdW": -0.53, "RPBE": 0.32, "range": "0.86 eV, 191% of their mean size (0.13 eV without RPBE)", "signs": "differ, but only by RPBE's"}, "formation_energy_eV": {"reaction": "CH4(g) + SiH4(g) + 3 HCl(g) → SiCl3CH3* + 4 H2(g)", "rev-vdW-DF2": -2.79, "r²SCAN+rVV10": -3.03, "optB88-vdW": -2.99, "RPBE": -1.65, "range": "1.38 eV, 53% of their mean size (0.24 eV without RPBE)", "signs": "agree"}, "desorption": {"about": "Whole, by detailed balance with an ideal gas, assuming that every collision sticks with no barrier, on 15 sites a nm². It may react sooner. The adsorbate's atoms vibrate harmonically on a rigid slab, with imaginary modes and those under 50 cm⁻¹ raised to that, which understates the entropy of what is loosely bound.", "°C": [200, 300, 400], "rev-vdW-DF2_zero_point_change_on_adsorbing_eV": 0.01, "free_energy_of_adsorption_at_10_Pa_eV": {"rev-vdW-DF2": [0.79, 1.03, 1.26], "r²SCAN+rVV10": [0.66, 0.89, 1.13], "optB88-vdW": [0.67, 0.9, 1.14]}, "log10_rate_constant_per_s": {"rev-vdW-DF2": [12.3, 12.8, 13.2], "r²SCAN+rVV10": [10.8, 11.6, 12.2], "optB88-vdW": [10.9, 11.7, 12.3], "range": [1.5, 1.2, 1.0]}, "unbound_at_this_structure_or_too_weakly_bound_for_a_rate_in": ["RPBE"]}, "in_rev-vdW-DF2": {"bonded": "no bond to the slab", "bonds_to_the_slab_Å": "none, and the nearest contact is 2.70 Å", "own_bonds_Å": {"C1–H2": 1.1, "C1–H3": 1.1, "C1–H4": 1.1, "C1–Si5": 1.84, "Si5–Cl6": 2.06, "Si5–Cl7": 2.05, "Si5–Cl8": 2.06}, "bader_charge_e": -0.04, "bader_charges_e": {"C1": -0.76, "H2": 0.05, "H3": 0.05, "H4": 0.04, "Si5": 2.82, "Cl6": -0.74, "Cl7": -0.73, "Cl8": -0.74}, "work_function_eV": {"clean": 5.02, "with_it": 4.72}, "largest_move_of_a_slab_atom_Å": 0.03, "wavenumbers_cm-1": "13 15 24 29 32 41 148 149 157 205 209 217 419 524 553 738 788 789 1243 1384 1389 2919 3005 3038", "poses_and_their_eV_above_it_on_the_structures_mesh": [["no bond to the slab", 0.0], ["no bond to the slab", 0.03]], "structure_Å": "C1 0.00 0.00 3.72; H2 -0.86 -0.51 4.16; H3 0.10 1.00 4.17; H4 -0.18 0.12 2.63; Si5 1.54 -0.98 3.99; Cl6 1.38 -2.86 3.13; Cl7 1.92 -1.24 5.99; Cl8 3.17 -0.05 3.14"}, "run_times": ["a search for a fragment's poses with the learned potential PET-MAD (72 atoms): 598 s on 16 vCPUs (Intel Xeon).", "relaxations with a learned potential, and not DFT (72 atoms): 14 s on one shared H100.", "rev-vdW-DF2 relaxation of a slab, 6 runs (64 to 72 atoms): 33 to 399 s each on 16 vCPUs (AMD EPYC, Intel Xeon).", "rev-vdW-DF2 single point on a slab, with a search for lower electronic states, 3 runs (64 to 72 atoms): 22 to 814 s each on 16 vCPUs (AMD EPYC).", "r²SCAN+rVV10 single point on a slab, with a search for lower electronic states, 2 runs (64 to 72 atoms): 210 to 577 s each on 16 vCPUs (AMD EPYC, Intel Xeon).", "optB88-vdW single point on a slab, with a search for lower electronic states, 2 runs (64 to 72 atoms): 73 to 132 s each on 16 vCPUs (Intel Xeon).", "RPBE single point on a slab, with a search for lower electronic states, 2 runs (64 to 72 atoms): 50 to 51 s each on 16 vCPUs (AMD EPYC).", "rev-vdW-DF2 force constants of an adsorbate by finite differences in the DFT code, 2 runs (72 atoms): 301 to 478 s each on 16 vCPUs (AMD EPYC)."]}